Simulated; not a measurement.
{"molecule": "BH2Me", "what": "How methylborane ionises, takes up an electron and breaks into ions, in the gas", "formula": "CH5B", "ligands": {"Me": "methyl"}, "about": "Each species is calculated as one molecule in vacuum, in its lowest form found. Molecules are chosen to fill series, and some have never been made.", "series": ["The ions of MH2Me, in the gas", "The ions of BMeX2, in the gas", "The ions of BH2X, in the gas", "The ions of BHₙMe, in the gas", "The ions of BH₃₋ₙMeₙ, in the gas", "Ions by the loss of H from MH2Me, in the gas", "Ions by the loss of X from BMeX2, in the gas", "Ions by the loss of H from BH2X, in the gas", "Ions by the loss of H from BH₃₋ₙMeₙ, in the gas", "Ions by the loss of Me from MH2Me, in the gas", "Ions by the loss of Me from BMeX2, in the gas", "Ions by the loss of X from BH2X, in the gas", "Ions by the loss of Me from BHₙMe, in the gas", "Ions by the loss of Me from BH₃₋ₙMeₙ, in the gas"], "method": {"program": "PySCF 2.15.1, with density fitting. Our own code converges most of its orbitals, by direct minimisation, moves the atoms, and does some of its sums in a faster order.", "structures": "Relaxed in ωB97X-D3(BJ) and def2-TZVP (def2-SVP on C and H past 12 atoms), with core potentials beyond Kr, and with diffuse s and p functions for an anion. Differences of its forces gave the harmonic vibrations. Hirshfeld's charges and spins rest on spherical, spin-restricted Hartree–Fock atoms in their ground configurations, with fractional fillings.", "search": "A neutral's shapes, conformers and spins were searched with the learned potential OrbMol-v2, and then with DFT. Each ion was relaxed in its likely spins, first in def2-SVP, from the neutral's structure, from forms that the potential proposed and, with up to 8 atoms, from stretched and bent ones. It's the lowest form that any start reached, even if its bonds changed. Other isomers weren't searched for, and may lie lower.", "energies": "Differences of single points on those structures, with all electrons and scalar relativity (X2C), in x2c-TZVPPall with diffuse s, p and d functions (on H, x2c-TZVPall with a diffuse s). Each electronic state is the lowest found in ωB97X-D3(BJ), and the other methods start from it. Open shells are unrestricted, and so is a singlet where that was found to lower it. The main method is ωB97M-V, whose VV10 term is added after convergence, and B2GP-PLYP is a double hybrid. Each species has the spin that is lowest in ωB97M-V, unless all three other functionals put another lower. PBE0, and r²SCAN more so, tend to spread a hole or an extra electron too widely, which makes such ions too stable. An anion counts only if it holds its electron, in ωB97M-V and at its own structure, since the energy of one that doesn't depends on the basis.", "CCSD(T)": "On BHandHLYP's determinant of the same state, in x2c-QZVPPall with diffuse s to f functions (on H, x2c-TZVPPall with diffuse s and p). The empty orbitals are cut to the natural ones with fillings over about 10⁻⁴, and MP2 adds the rest. The valence is correlated, with the outer core of groups 1 to 12 and the filled d shell of groups 13 and 14. It isn't extrapolated to a complete basis.", "shared_terms": "Every method's value includes the same spin–orbit shift, from two-component X2C with Boettger's screening, in a split-valence basis, with 30% exact and 70% non-collinear Slater exchange, whose spin part is scaled where a transition metal's spin would otherwise change. In tests that scaling itself lowered a state by up to 0.14 eV (2% of an ionisation energy), and which states had it isn't recorded. The shift can also miss much of a degenerate level's lowering, which matters most in small radicals of heavy metals. Adiabatic values and thresholds are for 0 K, with the same unscaled zero-point energies. Vertical ones have none. An affinity is positive where the anion lies below the neutral.", "neutrals_whose_search_was_refined_in_PBE0-D3(BJ)_in_dft": ["BH2Me", "BHMe", "BH2", "CH3"]}, "checks_against_measurements": ["On 58 measured vertical ionisation energies of main-group molecules (all closed-shell, and mostly halides, hydrides and organics), ωB97M-V is off by a mean of 0.14 eV (1.3%), which passes the limit of 3% that was set beforehand, as do its trends. Its mean signed error is -0.7%, and its largest is 0.64 eV. Its differences between related molecules are 8% off, and 123 of the 123 that are clearly not zero have the right sign. The other methods' mean errors are PBE0-D3(BJ) 2.6% on 58, r²SCAN-D4 3.9% on 58, B2GP-PLYP-D3(BJ) 1.5% on 58, CCSD(T) 0.8% on 57.", "On 34 measured adiabatic ionisation energies of main-group molecules (mostly small hydrides, halides and alkyls, and none of Ga, In, Sn or Zn), ωB97M-V is off by a mean of 0.16 eV (1.6%), which passes the limit of 3% that was set beforehand, as do its trends. Its mean signed error is -1.5%, and its largest is 0.49 eV. Its differences between related molecules are 6% off, and 62 of the 63 that are clearly not zero have the right sign. The other methods' mean errors are PBE0-D3(BJ) 2.0% on 52, r²SCAN-D4 2.6% on 52, B2GP-PLYP-D3(BJ) 1.4% on 52, CCSD(T) 0.7% on 52. Cases that ωB97M-V was probably fitted to don't count for it.", "On 16 measured thresholds of dissociative ionisation (of halomethanes, three hydrides and three carbonyls), ωB97M-V is off by a mean of 0.25 eV (2.1%), which passes the limit of 3% that was set beforehand, as do its trends. It had no case like this one, so this counts as unchecked.", "Vertical affinities and the other thresholds have no check of their own."], "check_of_the_search": "120 of these molecules, of up to 25 atoms, were drawn at random and calculated again from other starts, with twice the search. Of 63 main-group ones, 59 kept their ionisation energies and adiabatic affinity within 0.05 eV (about 0.5% of an ionisation energy), and in 1 a value changed by over 0.2 eV or only one search found the ion. Of 57 with a transition metal, 54 kept their ionisation energies and adiabatic affinity within 0.05 eV (about 0.5% of an ionisation energy), and in none a value changed by over 0.2 eV or only one search found the ion.", "check_in_a_second_code": "Psi4 1.11 repeated ωB97M-V's single points for 56 small molecules drawn at random, from its own first guess and with no search for the electronic state. Of 99 adiabatic ionisation energies and affinities, 88 agree within 0.02 eV (about 0.2% of an ionisation energy, or 1% of an affinity), and 9 differ by over 0.1 eV. In 8 of those Psi4's total energies are the higher, as they would be if it stopped in a higher state. The median difference is 0.3 meV. ", "doubts": ["Some of these results are doubtful; see the notes after them."], "ionisation": {"vertical_ionisation_energy": {"eV": {"ωB97M-V": 11.89, "PBE0-D3(BJ)": 11.67, "r²SCAN-D4": 11.49, "B2GP-PLYP-D3(BJ)": 11.93, "CCSD(T)": 12.13}, "agreement": "They agree on its sign, and span 0.64 eV (5% of ωB97M-V's).", "of_which_eV": {"spin–orbit": 0.0}}, "adiabatic_ionisation_energy": {"eV": {"ωB97M-V": 10.82, "PBE0-D3(BJ)": 10.69, "r²SCAN-D4": 10.59, "B2GP-PLYP-D3(BJ)": 10.83, "CCSD(T)": 10.95}, "agreement": "They agree on its sign, and span 0.36 eV (3% of ωB97M-V's).", "of_which_eV": {"zero-point": -0.11, "spin–orbit": 0.0}}, "the_ion's_relaxation_from_the_neutral's_structure_in_ωB97M-V_eV": -0.95, "the_orbital_that_is_emptied_in_ωB97M-V": {"percent_on": {"H 1s": 57, "B 2p": 26, "C 2p": 12, "beyond the free atoms' filled and partly filled shells": 4}, "rms_radius_Å": 1.6, "without_that_electron_it_is_a": "doublet"}}, "attachment": {"notes": ["At the neutral's structure, BH2Me⁻ isn't bound in these calculations, so no vertical affinity is given.", "No form of BH2Me⁻ was found that holds its electron and lies less than 1 eV above BH2Me, in ωB97X-D3(BJ) and without zero-point energy."]}, "breaking": {"a_threshold_is": "The least energy that an electron has to bring, for two parts at rest in their lowest forms. An ion can appear later than that, since no barrier or rate of breaking is calculated, and attachment happens only at the molecule's resonances, which aren't calculated either. A negative threshold means that the step gives out energy. To break a bond into neutrals or an ion pair, an electron usually has to excite the molecule first, which can take several eV more than the energy given. Only the breaks that are listed were calculated, and another, such as one within a ligand or the loss of H2 or HX, may need less.", "breaks": [{"parts": [{"species": "BHMe", "name": "hydrido(methyl)boron", "spins": {"BHMe": "doublet", "BHMe⁺": "singlet", "BHMe⁻": "singlet"}, "in_ωB97M-V_eV": {"adiabatic ionisation energy": 6.84, "adiabatic electron affinity": 0.05}}, {"species": "H", "name": "hydrogen atom", "spins": {"H": "doublet", "H⁺": "singlet", "H⁻": "singlet"}, "in_ωB97M-V_eV": {"adiabatic ionisation energy": 13.45, "adiabatic electron affinity": 0.76}}], "thresholds": [{"bond dissociation energy at 0 K": "BH2Me → BHMe + H", "eV": {"ωB97M-V": 4.47, "PBE0-D3(BJ)": 4.25, "r²SCAN-D4": 4.22, "B2GP-PLYP-D3(BJ)": 4.36, "CCSD(T)": 4.43}, "agreement": "They agree on its sign, and span 0.25 eV (6% of ωB97M-V's).", "of_which_eV": {"zero-point": -0.31, "spin–orbit": 0.0}}, {"dissociative ionisation": "e⁻ + BH2Me → BHMe⁺ + H + 2 e⁻", "eV": {"ωB97M-V": 11.31, "PBE0-D3(BJ)": 11.32, "r²SCAN-D4": 11.35, "B2GP-PLYP-D3(BJ)": 11.3, "CCSD(T)": 11.41}, "agreement": "They agree on its sign, and span 0.11 eV (1% of ωB97M-V's).", "of_which_eV": {"zero-point": -0.28, "spin–orbit": 0.0}, "dissociation_energy_of_BH2Me⁺_into_these_in_ωB97M-V_eV": 0.49}, {"dissociative ionisation": "e⁻ + BH2Me → BHMe + H⁺ + 2 e⁻", "eV": {"ωB97M-V": 17.92, "PBE0-D3(BJ)": 17.89, "r²SCAN-D4": 17.83, "B2GP-PLYP-D3(BJ)": 17.94, "CCSD(T)": 18.03}, "agreement": "They agree on its sign, and span 0.20 eV (1% of ωB97M-V's).", "of_which_eV": {"zero-point": -0.31, "spin–orbit": 0.0}, "dissociation_energy_of_BH2Me⁺_into_these_in_ωB97M-V_eV": 7.11}, {"dissociative attachment": "e⁻ + BH2Me → BHMe⁻ + H", "eV": {"ωB97M-V": 4.42, "PBE0-D3(BJ)": 4.38, "r²SCAN-D4": 4.4, "B2GP-PLYP-D3(BJ)": 4.48, "CCSD(T)": 4.35}, "agreement": "They agree on its sign, and span 0.13 eV (3% of ωB97M-V's).", "of_which_eV": {"zero-point": -0.36, "spin–orbit": 0.0}}, {"dissociative attachment": "e⁻ + BH2Me → BHMe + H⁻", "eV": {"ωB97M-V": 3.71, "PBE0-D3(BJ)": 3.67, "r²SCAN-D4": 3.54, "B2GP-PLYP-D3(BJ)": 3.85, "CCSD(T)": 3.71}, "agreement": "They agree on its sign, and span 0.31 eV (8% of ωB97M-V's).", "of_which_eV": {"zero-point": -0.31, "spin–orbit": 0.0}}, {"ion pair": "e⁻ + BH2Me → BHMe⁺ + H⁻ + e⁻", "eV": {"ωB97M-V": 10.55, "PBE0-D3(BJ)": 10.74, "r²SCAN-D4": 10.67, "B2GP-PLYP-D3(BJ)": 10.79, "CCSD(T)": 10.69}, "agreement": "They agree on its sign, and span 0.24 eV (2% of ωB97M-V's).", "of_which_eV": {"zero-point": -0.28, "spin–orbit": 0.0}}]}, {"parts": [{"species": "BH2", "name": "boron dihydride", "spins": {"BH2": "doublet", "BH2⁺": "singlet", "BH2⁻": "triplet"}, "in_ωB97M-V_eV": {"adiabatic ionisation energy": 8.16, "adiabatic electron affinity": 0.27}}, {"species": "CH3", "name": "methyl radical", "spins": {"CH3": "doublet", "CH3⁺": "singlet", "CH3⁻": "singlet"}, "in_ωB97M-V_eV": {"adiabatic ionisation energy": 9.74, "adiabatic electron affinity": 0.05}}], "thresholds": [{"bond dissociation energy at 0 K": "BH2Me → BH2 + CH3", "eV": {"ωB97M-V": 4.57, "PBE0-D3(BJ)": 4.42, "r²SCAN-D4": 4.21, "B2GP-PLYP-D3(BJ)": 4.39, "CCSD(T)": 4.46}, "agreement": "They agree on its sign, and span 0.36 eV (8% of ωB97M-V's).", "of_which_eV": {"zero-point": -0.32, "spin–orbit": 0.0}}, {"dissociative ionisation": "e⁻ + BH2Me → BH2⁺ + CH3 + 2 e⁻", "eV": {"ωB97M-V": 12.73, "PBE0-D3(BJ)": 12.85, "r²SCAN-D4": 12.75, "B2GP-PLYP-D3(BJ)": 12.6, "CCSD(T)": 12.67}, "agreement": "They agree on its sign, and span 0.25 eV (2% of ωB97M-V's).", "of_which_eV": {"zero-point": -0.24, "spin–orbit": 0.0}, "dissociation_energy_of_BH2Me⁺_into_these_in_ωB97M-V_eV": 1.91}, {"dissociative ionisation": "e⁻ + BH2Me → BH2 + CH3⁺ + 2 e⁻", "eV": {"ωB97M-V": 14.31, "PBE0-D3(BJ)": 14.41, "r²SCAN-D4": 14.36, "B2GP-PLYP-D3(BJ)": 14.17, "CCSD(T)": 14.27}, "agreement": "They agree on its sign, and span 0.24 eV (2% of ωB97M-V's).", "of_which_eV": {"zero-point": -0.28, "spin–orbit": 0.0}, "dissociation_energy_of_BH2Me⁺_into_these_in_ωB97M-V_eV": 3.49}, {"dissociative attachment": "e⁻ + BH2Me → BH2⁻ + CH3", "eV": {"ωB97M-V": 4.3, "PBE0-D3(BJ)": 4.02, "r²SCAN-D4": 3.72, "B2GP-PLYP-D3(BJ)": 4.25, "CCSD(T)": 4.2}, "agreement": "They agree on its sign, and span 0.58 eV (13% of ωB97M-V's).", "of_which_eV": {"zero-point": -0.34, "spin–orbit": 0.0}}, {"dissociative attachment": "e⁻ + BH2Me → BH2 + CH3⁻", "eV": {"ωB97M-V": 4.52, "PBE0-D3(BJ)": 4.49, "r²SCAN-D4": 4.34, "B2GP-PLYP-D3(BJ)": 4.44, "CCSD(T)": 4.41}, "agreement": "They agree on its sign, and span 0.18 eV (4% of ωB97M-V's).", "of_which_eV": {"zero-point": -0.35, "spin–orbit": 0.0}}, {"ion pair": "e⁻ + BH2Me → BH2⁺ + CH3⁻ + e⁻", "eV": {"ωB97M-V": 12.68, "PBE0-D3(BJ)": 12.92, "r²SCAN-D4": 12.88, "B2GP-PLYP-D3(BJ)": 12.65, "CCSD(T)": 12.62}, "agreement": "They agree on its sign, and span 0.30 eV (2% of ωB97M-V's).", "of_which_eV": {"zero-point": -0.27, "spin–orbit": 0.0}}]}], "notes": ["In ωB97M-V the lowest dissociative ionisation here is e⁻ + BH2Me → BHMe⁺ + H + 2 e⁻, at 11.31 eV. It's the lowest in the other methods too.", "In ωB97M-V the lowest dissociative attachment here is e⁻ + BH2Me → BHMe + H⁻, at 3.71 eV. It's the lowest in the other methods too."]}, "structures": [{"species": "BH2Me", "spin": "singlet", "in_ωB97X-D3(BJ)": {"parts": [{"part": "B", "count": 1, "Hirshfeld_charge_e": 0.17}, {"part": "H", "count": 2, "distances_Å": {"B–H": 1.199}, "Hirshfeld_charge_e": -0.06}, {"part": "Me", "count": 1, "distances_Å": {"B–C": 1.558}, "Hirshfeld_charge_e": -0.05}], "angles_degrees": {"C–B–H": [121], "H–B–H": [118]}, "zero_point_energy_eV": 1.524, "harmonic_wavenumbers_cm⁻¹": "173 565 686 979 1071 1092 1258 1338 1439 1484 2578 2650 3007 3104 3153", "atoms_Å": "B 0.000 0.000 0.000; H -0.622 1.020 -0.107; H 0.835 -0.066 0.858; C -0.328 -1.233 -0.893; H 0.495 -1.940 -1.020; H -1.106 -1.770 -0.323; H -0.774 -0.993 -1.861"}}, {"species": "BH2Me⁺", "spin": "doublet", "⟨S²⟩_in_ωB97M-V": 0.75, "starts_relaxed": {"by the learned potential": 22, "by DFT": 8}, "in_ωB97X-D3(BJ)": {"parts": [{"part": "B", "count": 1, "Hirshfeld_charge_e": 0.41, "Hirshfeld_spin": 0.27}, {"part": "H", "count": 1, "distances_Å": {"B–H": 1.233}, "Hirshfeld_charge_e": 0.11, "Hirshfeld_spin": 0.18}, {"part": "H", "count": 1, "distances_Å": {"B–H": 1.176}, "Hirshfeld_charge_e": 0.04, "Hirshfeld_spin": 0.01}, {"part": "Me", "count": 1, "distances_Å": {"B–C": 1.612}, "Hirshfeld_charge_e": 0.45, "Hirshfeld_spin": 0.54}], "angles_degrees": {"C–B–H": [91, 133], "H–B–H": [136]}, "zero_point_energy_eV": 1.41, "harmonic_wavenumbers_cm⁻¹": "317 443 473 615 884 932 1002 1097 1248 1411 2325 2842 2912 3024 3220", "atoms_Å": "B 0.000 0.000 0.000; H -0.517 0.963 -0.571; H 0.493 -0.190 1.050; C -0.263 -0.945 -1.279; H 0.819 -1.173 -1.377; H -0.878 -1.648 -0.678; H -0.729 -0.664 -2.220"}}], "notes_on_the_results": {"doubts": ["The singlet of BH2⁻ lies too close to its triplet to be sure of its spin."]}, "run_times": ["ωB97X-D3(BJ) relaxations of a neutral species, with its vibrations, and its single points in four functionals and with spin–orbit coupling, and its ions at that structure, its Hartree–Fock orbitals and its dipole in small fields, in PySCF, 5 runs (1 to 7 atoms): 6 to 201 s each on 4 vCPUs (AMD EPYC).", "CCSD(T) in a quadruple-zeta basis, in PySCF, 14 runs (1 to 7 atoms): 4 to 24 s each on 4 vCPUs (AMD EPYC, Intel Xeon).", "search over the ions' shapes, conformers and spins, with the learned potential OrbMol-v2, 4 runs (3 to 7 atoms): 17 to 35 s each on 4 vCPUs (AMD EPYC).", "ωB97X-D3(BJ) relaxations of a cation, with its vibrations, and its single points in four functionals and with spin–orbit coupling, in PySCF, 5 runs (1 to 7 atoms): 4 to 113 s each on 4 vCPUs (AMD EPYC, Intel Xeon).", "ωB97X-D3(BJ) relaxations of an anion, in PySCF (7 atoms): 40 s on 4 vCPUs (AMD EPYC).", "ωB97X-D3(BJ) relaxations of an anion, with its vibrations, and its single points in four functionals and with spin–orbit coupling, in PySCF, 4 runs (1 to 6 atoms): 4 to 185 s each on 4 vCPUs (AMD EPYC)."]}